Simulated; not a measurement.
{"formula": "C8H2I3NO4Pb", "space_group": "P3_1", "property": "band gap under pressure", "method": {"name": "r²SCAN+rVV10, from cells of slightly less and more volume with the shape and atoms relaxed, at 0 K", "program": "dft", "known_error": "In our tests of r²SCAN on nine mostly stiff crystals without moments, the gap's dE/d ln V was on average 1.0 eV from the measured one and its dE/dP 7 meV per GPa, though a soft crystal's error per GPa can be many times that."}, "notes": ["The slopes leave out spin–orbit coupling, which can change them.", "The remaining notes are on the crystal's structure and ground state.", "The gap in r²SCAN+rVV10 is typically 20 to 30% too narrow, by our tests."], "caution": "Some of these results are doubtful; see the notes after them.", "structure": {"cell": {"a": 9.342, "c": 12.066}, "sites": [["Pb", "3a", 0.0433, 0.1456, -0.0039], ["C", "3a", 0.1941, 0.0583, 0.2384], ["C", "3a", 0.3744, 0.1765, 0.217], ["C", "3a", 0.3947, 0.2165, 0.866], ["C", "3a", 0.4286, 0.344, 0.2042], ["C", "3a", 0.4907, 0.1249, 0.2128], ["C", "3a", 0.5383, 0.1336, 0.5202], ["C", "3a", 0.5787, 0.3412, 0.8673], ["C", "3a", 0.5962, 0.3045, 0.5233], ["O", "3a", 0.088, 0.0238, 0.1633], ["O", "3a", 0.1535, 0.0006, 0.3349], ["O", "3a", 0.3239, 0.1737, 0.958], ["O", "3a", 0.3312, 0.1704, 0.7717], ["N", "3a", 0.3726, 0.0205, 0.5049], ["H", "3a", 0.0937, 0.4455, 0.8179], ["H", "3a", 0.3139, 0.0549, 0.4485], ["I", "3a", 0.1296, 0.5418, 0.5507], ["I", "3a", 0.1702, 0.7469, 0.882], ["I", "3a", 0.42, 0.3817, 0.5166]], "relaxed_in": "r²SCAN+rVV10", "starting_structure": "a measured one from the Crystallography Open Database"}, "values": {"gap_slope_with_pressure_meV_per_GPa": 5.0, "gap_slope_with_log_volume_eV": -0.11, "least_direct_gap_slope_with_log_volume_eV": -0.11, "hydrostatic_bulk_modulus_GPa": 22.8}, "ground_state": {"method": "r²SCAN+rVV10", "program": "dft", "energy_above_hull_meV_per_atom": 302, "band_gap_eV": 2.49, "band_gap_with_spin_orbit_eV": 2.48, "magnetic_order": "none"}, "notes_on_the_results": {"notes": ["With 2% less and more volume (steps of 0.02 in ln V), and the shape and atoms relaxed, the pressure changes by +0.48 and −0.43 GPa, which is a bulk modulus of 22.8 GPa. Each 1% of volume changes a by 0.16% and c by 0.68%.", "The r²SCAN+rVV10 gap changes by +2 meV when squeezed and by −3 meV when stretched, so dE/d ln V is −0.11 eV and dE/dP is 5.0 meV per GPa.", "The gap stays direct, so the least direct gap has nearly the same slope.", "A slope of under 1 eV in the volume is within the method's error, so even its sign is unsure."]}, "run_times": {"this_property": ["r²SCAN+rVV10 relaxation in a fixed cell, 5 runs (57 atoms, 48 k-points): from 36 s (5 steps) to 3.1 min (8 steps) on 16 vCPUs, summing to 7.0 min.", "r²SCAN+rVV10 single point with band energies, 3 runs (57 atoms, 12 k-points): from 12 s to 38 s (both of those: bands at 15 k-points) on 16 vCPUs, summing to 64 s.", "Together these used 2.1 vCPU-hours."]}}